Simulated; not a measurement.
{"formula": "Cs5NbS4Br2", "space_group": "Amm2", "property": "refractive index and optical absorption", "method": {"name": "r²SCAN+rVV10 by independent particles, moved to HSE06's gap, without excitons, local fields, phonons or spin–orbit coupling", "program": "dft", "known_error": "In our tests on 54 crystals with direct gaps over 1.2 eV, it missed the refractive index measured below the gap by 3% on average, while Abbe numbers were about a quarter too high, and absorption near the edge was often only half the measured."}, "notes": ["The onsets share the error of HSE06's gap. We have no test on such crystals, and in our tests on other compounds of early transition metals HSE06 was usually wider than the measured gap, mostly an edge of absorption, by 0.4 to 1.0 eV.", "Coordinates of k are in the reciprocal axes of the conventional cell.", "The remaining notes are on the crystal's structure and ground state.", "The gap in r²SCAN+rVV10 is typically 20 to 30% too narrow, by our tests."], "structure": {"cell": {"a": 10.505, "b": 11.506, "c": 8.184}, "sites": [["Cs", "2a", 0, 0, 0], ["Cs", "8f", 0.2701, 0.1865, 0.457], ["Nb", "2b", 0.5, 0, 0.9358], ["S", "4c", 0.321, 0, 0.0954], ["S", "4e", 0.5, 0.1582, 0.768], ["Br", "4d", 0, 0.2267, 0.7125]], "relaxed_in": "r²SCAN+rVV10", "starting_structure": "a calculated one from the Alexandria database"}, "values": {"refractive_index_at_long_wavelengths": 1.85, "electronic_permittivity": 3.43, "refractive_index_at_589_nm": 1.93, "refractive_index_at_589_nm_by_polarisation": {"along a": 1.94, "along b": 1.92, "along c": 1.93}, "birefringence_at_long_wavelengths": 0.021, "birefringence_at_589_nm": 0.023, "abbe_number": 14, "onset_of_direct_absorption_at_1_per_μm_eV": 3.7, "onset_above_band_gap_eV": 0.08, "onset_of_direct_absorption_at_10_per_μm_eV": 3.77, "direct_absorption_at_589_nm_per_μm": 0, "efficiency_of_an_ideal_solar_cell_0.5_μm_thick_by_direct_absorption_percent": 0.6}, "ground_state": {"method": "r²SCAN+rVV10", "program": "dft", "energy_above_hull_meV_per_atom": 76, "magnetic_order": "none"}, "notes_on_the_results": {"notes": ["Every transition is moved up by 0.64 eV, which makes the least direct gap 3.68 eV, as in HSE06. The band gap in HSE06 is 3.61 eV, and without phonons nothing is absorbed between the two.", "The transition across r²SCAN+rVV10's least direct gap, at the zone-boundary point k = (0.5, 1, 0), is weak: its Kane energy 2|p|²/m is 0.15 eV, as a mean over polarisations (0.46 along a, 0.00 along b and 0.00 along c). The first transition at that point whose mean Kane energy is 1 eV or more lies 0.10 eV higher. But absorption is strong just above that gap, so the transition across the least direct gap doesn't describe the edge.", "The polarisations' onsets lie close together: their spread, from where one reaches 1 per μm to where all do, is 0.04 eV.", "Up to 11 eV, the mean ε₂, smoothed by 0.1 eV, has 5 peaks, of which the lowest in energy and the most prominent are 3.9 at 4.0 eV, 3.8 at 4.7 eV, 5.0 at 6.6 eV and 2.9 at 8.5 eV."]}, "run_times": {"this_property": ["HSE06 single point with band energies (12 atoms, 24 k-points, bands at 2 k-points): 13 s on 16 vCPUs (AMD EPYC).", "r²SCAN+rVV10 single point with independent-particle optics (12 atoms, 48 k-points, 136 bands, k·p interpolation between the k-points): 1.8 min on 4 vCPUs (Intel Xeon).", "r²SCAN+rVV10 single point with independent-particle optics (12 atoms, 48 k-points, 1 k-point for the optics, 37 empty bands): 81 s on 4 vCPUs (Intel Xeon).", "Together these used 16 vCPU-minutes."]}}